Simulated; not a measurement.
{"film": "amorphous Ga–Zn oxide (Ga:Zn = 1:2)", "defect": "an oxygen vacancy", "method": "Plane-wave PAW DFT in VASP 6.6.1, with the potentials In_d, Ga_d_GW, Zn, O and H, at 450 eV, in a periodic amorphous cell of about 72 metal atoms, made self-consistent at the one k-point (¼, ¼, ¼). Each run begins with a rough one in PBEsol, which in a charged cell gives a BRMIX warning, as it starts from neutral atoms. Every run is a single point at a structure that r²SCAN relaxed in our DFT code, in a cell that a learned potential had quenched. A defect's structure is a minimum from a search about one site. It needn't be the lowest there, nor its charge the stable one. The cell has one defect for about 100 O, and a uniform background cancels any charge. Its O are matched to the perfect film's by the least movement, which also names any vacant site, and a distance from the defect is from the nearest of that site and its H. r²SCAN and LAK are meta-GGAs, and HSE06 is a screened hybrid. A shift is a core electron's binding energy, as XPS sees it, less its element's mean in the perfect cell. An initial-state shift has no hole, and is that of the depth of r²SCAN's 1s level, for the metals too. A shift with the hole comes from the cost in total energy of taking an electron from one atom's O 1s, In 3d, Ga 2p or Zn 2p shell and out of the cell, while the valence electrons relax, without spin, and the atoms and the other core electrons are held. That cost less the 1s level's depth is set against its mean over eight O, or two atoms of that metal, drawn at random from the perfect cell, and the difference is added to the initial-state shift. A defect's cell is aligned with the perfect one on the levels of the half of the atoms that lie furthest from the defect. The atoms described are any hydroxyl's O, the nearest metal to any H on metal and, where electrons are trapped, the nearby metal or pair of metals whose spheres gain most s electrons in r²SCAN. Beside an H, those must also match the metals that hold the electrons in our DFT code. If that leaves no O or no metal, the most changed one is added, which is that within 4 Å whose 1s level the defect moves most, up or down. In, Ga and Zn count as bonded to O within 2.65, 2.35 and 2.5 Å, and to H within 2.45, 2.2 and 2.25, and H to O within 1.3.", "film's_making": "The film is modelled by 7 cubic, periodic and stoichiometric cells of 156 atoms, with no surface and no hydrogen of their own. A learned potential cooled each from a melt, at 30 K/ps from 1,900 to 700 K, at no pressure. Most compositions were cooled more slowly, but those like this one then tend to crystallise. 1 more of this film's cells was dropped for beginning to crystallise. r²SCAN relaxed the cells to zero pressure, though a cube keeps a shear stress of about 1 GPa, and aged them: it put a vacancy (neutral, and +2) or a proton at each O, or a hydride beside each metal atom, relaxed, undid that and relaxed again, and kept any form that was over 0.04 eV lower with no O–O or metal–metal bond. A wider search can still find lower ones. A sputtered or ALD film isn't made so, and its structure may differ.", "known_errors": "An initial-state shift can have the wrong sign beside a defect: in our first 450 or so defects, r²SCAN's hole added 0.4 to 1.0 eV at a hydroxyl, and took 0.3 to 1.0 eV from a metal with trapped electrons, 0.2 ± 0.1 from a hydride's metal and 0.1 ± 0.2 from an O beside a vacancy. Beside a charged defect that was alone, with no free carriers, the shifts would be roughly 0.2 eV higher for each positive charge and lower for each negative one, which can be 100% of them, and that isn't added. The few drawn atoms leave the zero of the shifts with a hole unsure by about 0.04 eV, or 8% of a shift of 0.5 eV. In five defects' cells, a cutoff of 600 eV or four k-points moved r²SCAN's shifts by at most 0.01 eV, or 2% of their mean size. Between gases, such shifts were within about 5% of those of PySCF with all electrons, though each metal had only two or three gases. No larger cell was tried, and no second code has repeated a film.", "lab_check": "Against hydroxyls' measured O 1s shifts in eight crystalline hydroxides and oxyhydroxides, r²SCAN's were 14% (0.16 eV) off on average, mostly too small, which passes our bar of 25%. LAK's and HSE06's were 12% off. In amorphous InGaZnO₄, ZnGa₂O₄ and ZnAl₂O₄, seven separations of O 1s from a metal's line, less the same in that metal's own oxide, were 92% (0.23 eV) off in r²SCAN, which misses that bar, though the sources themselves scatter by 0.1 to 0.3 eV. The shifts of metal–metal bonds in GaSe and InSe had the right sign and were 33% too small, but are too few for a test. No shift at a vacancy or a hydride was checked.", "series": "XPS shifts: oxygen vacancies in amorphous Ga–Zn oxide (Ga:Zn = 1:2)", "cell": {"name": "cell 5, site 113", "atoms_with_no_defect": "Ga24 Zn48 O84", "side_Å": 12.67, "film's_density_g/cm³": 5.14}, "charge": "0", "metals_about_the_vacant_site_in_the_perfect_film": "GaZn2", "atoms_within_4_Å_of_the_defect_or_described_below,_by_their_numbers_in_this_cell,_xyz_in_Å": "the vacant site: 0.00 0.00 0.00; Ga 22: -0.24 -0.73 -1.29; Zn 44: 1.40 0.65 -0.08; Zn 32: -0.90 1.13 1.30; O 80: 0.61 2.26 0.76; O 113: -1.75 -1.94 -0.87; O 105: 0.60 -2.38 1.26; O 128: 2.37 -0.15 1.59; O 92: -1.36 0.27 -2.51; O 107: -2.83 0.78 -0.03; O 133: -0.22 -0.02 2.94; Ga 14: 1.19 -1.22 2.52; O 153: 0.74 -1.93 -2.39; O 98: 2.98 -0.01 -1.12; Zn 56: -1.12 -3.05 0.71; Ga 20: -3.22 -0.78 -0.98; O 91: 0.95 2.63 -2.08; Zn 65: -0.77 2.10 -2.85; Zn 64: 3.39 -1.34 0.29; Zn 49: 2.34 -0.75 -2.84; O 131: -2.26 2.29 2.10; Zn 37: 0.19 3.85 -0.78", "atoms": [{"line": "O 1s of atom 107", "is": "the most changed O within 4 Å", "neighbours_(and_how_many_O_each_metal_has)": "Ga at 1.87 Å (4 O), Ga at 1.91 Å (4 O), Ga at 2.01 Å (5 O), Zn at 2.37 Å (4 O)", "from_the_defect_Å": 2.94, "in_the_perfect_film": "Ga at 1.84 Å (4 O), Ga at 1.88 Å (4 O), Ga at 1.96 Å (5 O)", "moved_from_there_Å": 0.27, "initial-state_shift_in_r²SCAN_eV": 0.7, "of_which_the_change_from_the_perfect_film_eV": 0.36, "shift_with_the_hole_eV": {"r²SCAN": 0.64, "LAK": 0.66, "HSE06": 0.67}}, {"line": "Ga 2p of atom 22", "is": "a metal with a share of the trapped electrons", "neighbours": "O at 1.90, 1.93 and 1.98 Å; nearest metal Zn at 2.46 Å", "from_the_defect_Å": 1.5, "in_the_perfect_film": "O at 1.77, 1.83, 1.86 and 1.91 Å; nearest metal Ga at 2.93 Å", "moved_from_there_Å": 0.32, "s_electrons_gained_in_r²SCAN": 0.12, "initial-state_shift_in_r²SCAN_eV": 0.05, "of_which_the_change_from_the_perfect_film_eV": 0.13, "shift_with_the_hole_eV": {"r²SCAN": -0.47, "LAK": -0.44, "HSE06": -0.52}}, {"line": "Zn 2p of atom 44", "is": "a metal with a share of the trapped electrons", "neighbours": "O at 1.98, 2.01 and 2.09 Å; nearest metal Ga at 2.46 Å", "from_the_defect_Å": 1.54, "in_the_perfect_film": "O at 1.93, 1.95, 1.96 and 2.09 Å; nearest metal Zn at 2.80 Å", "moved_from_there_Å": 0.43, "s_electrons_gained_in_r²SCAN": 0.05, "initial-state_shift_in_r²SCAN_eV": 0.4, "of_which_the_change_from_the_perfect_film_eV": 0.73, "shift_with_the_hole_eV": {"r²SCAN": -0.07, "LAK": -0.08, "HSE06": -0.15}}], "other_atoms_within_4_Å": {"columns": "the atom (and its neighbours), its distance from the defect in Å, its initial-state shift in r²SCAN, and the change in that from the perfect film, in eV", "rows": ["Zn 32 (4 O) 1.94 0.67 0.68", "O 80 (GaZn3) 2.46 0.00 0.23", "O 113 (Ga2Zn2) 2.75 0.69 -0.12", "O 105 (GaZn2) 2.76 -0.65 0.15", "O 128 (GaZn3) 2.86 -0.13 0.10", "O 92 (Ga2Zn) 2.86 -0.11 -0.19", "O 133 (GaZn3) 2.95 0.72 0.28", "Ga 14 (4 O) 3.04 -0.03 0.16", "O 153 (GaZn2) 3.16 -0.10 -0.30", "O 98 (Zn4) 3.19 -0.09 -0.17", "Zn 56 (4 O) 3.33 0.01 -0.07", "Ga 20 (4 O) 3.46 0.35 0.00", "O 91 (GaZn2) 3.48 -0.26 -0.08", "Zn 65 (4 O) 3.63 -0.29 0.01", "Zn 64 (4 O) 3.66 -0.02 -0.03", "Zn 49 (4 O) 3.76 -0.54 -0.13", "O 131 (Ga2Zn) 3.84 -0.04 -0.11", "Zn 37 (5 O) 3.93 -0.02 -0.07"]}, "initial-state_shifts_in_r²SCAN_of_the_cell's_83_O": {"mean_change_from_the_perfect_film_of_the_11_within_4_Å_eV": 0.01, "greatest_eV": {"here": 0.73, "at_the_same_sites_in_the_perfect_film": 0.82}, "number_over_+0.8_eV": {"here": 0, "at_the_same_sites_in_the_perfect_film": 1}}, "mean_seconds_for_one_hole_on_16_vCPUs,_with_the_last_two_starting_from_r²SCAN's_orbitals": {"the start in PBEsol": 195, "r²SCAN": 255, "LAK": 266, "HSE06": 2352}, "run_times": ["r²SCAN ground state, with core levels and field gradients, in VASP, 2 runs (155 to 156 atoms): 507 to 606 s each on 16 vCPUs (AMD EPYC, Intel Xeon).", "single points with a core hole in r²SCAN, then LAK, then HSE06, in VASP, 3 runs (155 atoms): 2,695 to 3,342 s each on 16 vCPUs (AMD EPYC, Intel Xeon).", "LAK ground state, with core levels and field gradients, in VASP (155 atoms): 579 s on 16 vCPUs (AMD EPYC).", "HSE06 ground state, with core levels and field gradients, in VASP (155 atoms): 3,326 s on 16 vCPUs (AMD EPYC)."]}